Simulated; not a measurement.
{"formula": "ZnF2", "space_group": "P4_2/mnm", "property": "relaxed structure and ground state", "method": {"name": "optB88-vdW", "program": "VASP 6.6.1", "in_general": "The crystal is relaxed with density functional theory in VASP, a plane-wave PAW code, using optB88-vdW, a nonlocal van der Waals functional, with spin. DFT starts from a learned potential's guess (PET-MAD or PET-OMat) where that lies near the starting structure, and from the starting structure too where the guess goes far. A few collinear magnetic orders are tried wherever a moment survives, and the relaxation keeps the starting symmetry unless such an order lowers it. All this is at 0 K, for perfectly ordered crystals, without zero-point energy, spin–orbit coupling or a Hubbard U. VASP gives the energies, forces and stresses, and our own optimiser moves the atoms and the cell, with the stress corrected for the finite cutoff."}, "values": {"volume_Å3_per_atom": 11.89, "density_g_per_cm3": 4.81, "formation_energy_eV_per_atom": -2.475, "band_gap_eV": 3.56, "least_direct_gap_eV": 3.56, "magnetic_order": "none"}, "structure": {"cell": {"a": 4.747, "c": 3.167}, "sites": [["Zn", "2a", 0, 0, 0], ["F", "4f", 0.3033, 0.3033, 0]], "relaxed_in": "optB88-vdW", "starting_structure": "a measured one from the Crystallography Open Database", "before_relaxation": {"space_group": "P4_2/mnm", "cell": {"a": 4.704, "c": 3.134}, "sites": [["Zn", "2a", 0, 0, 0], ["F", "4f", 0.3035, 0.3035, 0]]}}, "measured": ["Measured at 293 K: a = 4.704 Å and c = 3.134 Å (O'Toole and Streltsov, Acta Crystallographica B, 2001; COD 2103615). The relaxed volume is 2.9% larger. In the measured cell, the relaxed fractional coordinates put every atom within 0.01 Å of its measured place."], "notes_on_the_results": {"notes": ["Relaxed ZnF₂: space group P4_2/mnm, 6 atoms in the primitive cell, 11.89 Å³ per atom, 4.81 g/cm³", "Neighbours: Zn has 6 F (2 at 2.04 and 4 at 2.06 Å) [ZnF₆ octahedron, angles 80 to 100°]. F has 3 Zn (1 at 2.04 and 2 at 2.06 Å). The shortest Zn–Zn distance is 3.17 Å.", "Formation energy: −2.475 eV per atom, from hcp Zn (space group P6_3/mmc) and F₂ molecules.", "Magnetism: no moments survive from a start with parallel spins.", "Band gap (optB88-vdW): 3.56 eV, direct, at Γ."]}, "run_times": {"this_calculation": ["VASP, optB88-vdW single point, 2 runs (6 atoms): 28 s (300 k-points) and 32 s (72 k-points, spin-polarised, light settings) on 16 vCPUs (AMD EPYC).", "The learned potential PET-OMat, finite-difference Hessian to precondition DFT's relaxation (6 atoms): 15 s on 4 vCPUs (AMD EPYC).", "VASP, optB88-vdW relaxation (6 atoms, 72 k-points, 3 steps): 32 s on 16 vCPUs (AMD EPYC).", "VASP, optB88-vdW single point with band energies (6 atoms, 175 k-points, bands at 110 k-points): 30 s on 16 vCPUs (AMD EPYC).", "Together these used 34 vCPU-minutes."]}}